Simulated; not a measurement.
{"what": "The passage of one Al atom through monolayer 1H-MoS₂ with no defect, at 4% biaxial tension.", "series": ["Metals through monolayer 1H-MoS₂ with no defect, at 4% biaxial tension (the metal changes)", "Al through monolayer 1H-MoS₂ with no defect, under biaxial tension (the strain changes)"], "method": "Plane-wave PAW DFT in our DFT code, with a smooth cutoff about 450 eV, Gaussian smearing of 0.01 eV, a dipole correction and a search for lower electronic states at each minimum and top. Structures, and every value that names no other method, are from r²SCAN+rVV10 on Γ alone, at its own lattice constant. The values of HSE06+rVV10, rev-vdW-DF2, RPBE are single points at those structures, and not their own minima or saddles. HSE06's rVV10 has our DFT code's own fitted damping. RPBE has no dispersion. Each value under energies includes the change that r²SCAN+rVV10 gave on a Γ-centred 3×3 k-mesh. The periodic cell is neutral, with one guest, and the sheet free-standing, with no substrate, metal film or field. Energies are static, with no zero-point or thermal terms, and with collinear spin and no spin–orbit coupling.", "search": "The learned potential PET-MAD-S 1.6 proposed the structures: it dropped the atom on up to ten spots of each face (or of one, where they're alike) and put it at 16 random places in the sheet, all within 2.5 Å of the cell's middle, and relaxed 9 ways through, of which 2 had their minima relaxed in DFT. The minima and tops given here were then relaxed in r²SCAN+rVV10, with every atom free and the cell fixed, the tops by a climbing elastic band. The atom was also dropped on any of the usual sites that those lacked in r²SCAN+rVV10 itself. The path is the lowest over all those hops, which may be joined through copies by symmetry. Hops that looked far lower than the highest weren't climbed. No path was tried on which the atom stays behind in place of one of the sheet's, so a lower route may exist.", "lab_check": "The barriers are unchecked, as we found no measured one for a metal's passage through a known opening. Against related measurements, mostly on supported sheets or bulk crystals, r²SCAN+rVV10 missed two of our marks. Taking a top under the free atom's energy plus 0.3 eV as passable, it gave 4 of 5 reported outcomes (3 of them inferred with DFT's help), but not the only one that was blocked, Au at bilayer silica. For K on graphene it gave a binding 46% (0.46 eV) stronger, and a height just over 7% lower, than those on graphite, against marks of 25% and 7%. It met our marks on 6 bond lengths in graphene's holes (1.2% off on average; 4 are EXAFS fits of N-doped carbon powders) and on adatoms' sites and magnetism (5 of 6 right, but not Co's site).", "known_errors": "The search can miss a lower path or minimum. A second one, with other random starts and twice the effort, moved 5 of 58 random cases' barriers by over 0.1 eV: one down by 0.4 eV (53%), and four up by 8 to 14%. Another learned potential led DFT to a barrier over 0.1 eV lower in 2 of 27 (by 4 to 5%), and to such a deeper minimum in 1 of 28 (by 7% of its binding). Cells about twice as large moved 10 barriers by 0.05 eV on average (1.5% of their mean, but 45% of the smallest), and their binding energies by up to 7%, though the cases that depend most on the k-mesh weren't among them. In 4 cases VASP, on the same structures, differed by up to 0.02 eV in the barrier (at most 8%) and up to 0.13 eV in the binding energy (29% of that one).", "definitions": "A minimum counts if the guest has pulled none of the sheet's atoms from its place, or else only where no other was found. A landing is the lowest such one that an atom dropped from that side relaxed into, which can lie within the sheet, or at which the proposed paths stopped at over 2.1 Å from the middle on that side, if the way from there has the same top. A barrier is the path's top over that landing, so it leaves out the energy to get away again afterwards. The binding energy is the free atom's and the empty sheet's, less that of the deepest minimum that counts, which needn't lie on the path. A height is over the sheet's middle plane, as that lies about the atom. The solid metal is fcc Al.", "empty_sheet": {"cell": "Mo27S54", "unstrained_lattice_constant_A": 3.172, "faces_are_alike": true, "widest_straight_channel_radius_to_the_nuclei_A": 1.9, "cell_moment_muB": {"r²SCAN+rVV10": 0.0, "HSE06+rVV10": 0.0, "rev-vdW-DF2": 0.0, "RPBE": 0.0}, "highest_filled_and_lowest_empty_level_from_the_upper_vacuum_eV": {"r²SCAN+rVV10": [-5.91, -5.02], "HSE06+rVV10": [-6.21, -4.96]}}, "free_atom_moment_muB": {"r²SCAN+rVV10": 1.0, "HSE06+rVV10": 1.0, "rev-vdW-DF2": 1.0, "RPBE": 1.0}, "energies": {"barrier_from_above_eV": {"r²SCAN+rVV10": 2.02, "HSE06+rVV10": 1.68, "rev-vdW-DF2": 2.4, "RPBE": 2.38}, "binding_energy_eV": {"r²SCAN+rVV10": 2.19, "HSE06+rVV10": 2.37, "rev-vdW-DF2": 2.08, "RPBE": 1.58}, "top_over_the_free_atom_eV": {"r²SCAN+rVV10": -0.17, "HSE06+rVV10": -0.69, "rev-vdW-DF2": 0.32, "RPBE": 0.79}, "deepest_minimum_over_the_solid_metal_eV": {"r²SCAN+rVV10": 1.55}, "top_over_the_solid_metal_eV": {"r²SCAN+rVV10": 3.56}}, "agreement": {"barrier_from_above": "The 4 functionals span 0.72 eV (36% of r²SCAN+rVV10's value), and agree on the sign.", "binding_energy": "The 4 functionals span 0.79 eV (36% of r²SCAN+rVV10's value), and agree on the sign.", "top_over_the_free_atom": "The 4 functionals span 1.48 eV (871% of r²SCAN+rVV10's value), and differ in sign."}, "rates": {"about": "log₁₀ of the passages a second of an atom at the upper landing, by Arrhenius's law with an assumed, and not calculated, attempt frequency of 10¹³ per second. It leaves out getting away on the far side, and the atom's leaving by easier ways.", "at_100_C": {"r²SCAN+rVV10": -14.3, "HSE06+rVV10": -9.7, "rev-vdW-DF2": -19.4, "RPBE": -19.1, "spread_in_decades": 9.7}, "at_400_C": {"r²SCAN+rVV10": -2.1, "HSE06+rVV10": 0.4, "rev-vdW-DF2": -5.0, "RPBE": -4.8, "spread_in_decades": 5.4}}, "landing_from_above": {"height_A": 3.22, "nearest_neighbours_A": {"S": [2.58, 2.58, 2.58], "Mo": [3.22]}, "guest_hirshfeld_moment_muB": 0.01, "guest_bader_charge_e": 1.02, "largest_move_of_a_sheet_atom_A": 0.04, "cell_moment_muB": {"r²SCAN+rVV10": 1.0, "HSE06+rVV10": 1.0, "rev-vdW-DF2": 1.0, "RPBE": 1.0}, "about_the_moments": "On the finer k-mesh r²SCAN+rVV10 gives the cell 0.56 μB, so these moments, and the splitting of any levels, come partly from the coarser one.", "highest_filled_and_lowest_empty_level_from_the_upper_vacuum_eV": {"r²SCAN+rVV10": [-4.94, -4.83], "HSE06+rVV10": [-5.11, -4.77]}}, "top_of_the_path": {"height_A": 0.96, "nearest_neighbours_A": {"S": [2.11, 2.31, 2.43, 2.43], "Mo": [2.46]}, "guest_hirshfeld_moment_muB": 0.05, "guest_bader_charge_e": 2.29, "sheet_bonds_opened": ["Mo–S from 2.44 to 4.57 Å", "Mo–S from 2.44 to 3.12 Å"], "sheet_bonds_made": ["Mo–S from 4.10 to 2.78 Å", "Mo–S from 4.10 to 2.66 Å"], "largest_move_of_a_sheet_atom_A": 1.42, "cell_moment_muB": {"r²SCAN+rVV10": 1.0, "HSE06+rVV10": 1.0, "rev-vdW-DF2": 1.0, "RPBE": 1.0}, "highest_filled_and_lowest_empty_level_from_the_upper_vacuum_eV": {"r²SCAN+rVV10": [-5.61, -5.07], "HSE06+rVV10": [-6.02, -4.98]}, "energy_of_bending_the_sheet_alone_eV": 5.2}, "path": {"about": "From above to below, in r²SCAN+rVV10, without the finer mesh. Energies count from the landing from above, and the images' include the smearing's entropy.", "steps": [{"minimum_eV": 0.0, "height_A": 3.22, "nearest_neighbours_A": {"S": [2.58, 2.58, 2.58], "Mo": [3.22]}}, {"hop": "climbed", "top_eV": 1.77, "images_height_A": [3.22, 2.57, 1.9, 1.6, 1.17, 1.02], "images_eV": [0.0, 1.16, 1.42, 1.27, 1.77, 1.71], "images_cell_moment_muB": [1.0, 1.0, 1.0, 1.0, 1.0, 1.0], "its_dips_relaxed": [{"minimum_eV": 1.25, "height_A": 1.69, "nearest_neighbours_A": {"S": [2.18, 2.18, 2.36], "Mo": [2.49]}}]}, {"minimum_eV": 1.71, "height_A": 1.02, "nearest_neighbours_A": {"S": [2.18, 2.2], "Mo": [2.54, 2.9]}}, {"hop": "climbed", "top_eV": 2.12, "images_height_A": [1.02, 1.2, 0.96, 0.64, 0.28, 0.0], "images_eV": [1.71, 1.67, 2.12, 1.82, 1.45, 1.31], "images_cell_moment_muB": [1.0, 1.0, 1.0, 1.0, 1.0, 1.0]}, {"minimum_eV": 1.31, "height_A": 0.0, "nearest_neighbours_A": {"S": [2.24, 2.24], "Mo": [2.44, 2.66]}}, {"hop": "climbed", "top_eV": 2.12, "images_height_A": [0.0, -0.25, -0.62, -0.97, -1.24], "images_eV": [1.31, 1.43, 1.81, 2.12, 1.6], "images_cell_moment_muB": [1.0, 1.0, 1.0, 1.0, 1.0]}, {"minimum_eV": 1.6, "height_A": -1.24, "nearest_neighbours_A": {"S": [2.11, 2.31, 2.31, 2.4], "Mo": [2.49]}}, {"hop": "climbed", "top_eV": 1.75, "images_height_A": [-1.24, -1.61, -2.1, -2.27, -2.09, -2.81, -3.25, -3.38, -3.22], "images_eV": [1.6, 1.75, 1.28, 1.26, 1.48, 1.02, 0.22, 0.26, 0.0], "images_cell_moment_muB": [1.0, 1.0, 1.0, 1.0, 1.0, 1.0, 1.0, 1.0, 1.0], "its_dips_relaxed": [{"minimum_eV": 1.16, "height_A": -2.4, "nearest_neighbours_A": {"S": [2.21, 2.37, 2.37], "Mo": [2.66]}}]}, {"minimum_eV": 0.0, "height_A": -3.22, "nearest_neighbours_A": {"S": [2.58, 2.58, 2.58], "Mo": [3.22]}}], "higher_paths_tops_eV": [2.32]}, "structures": {"about": "Cartesian positions in Å, from r²SCAN+rVV10, of the guest and of 24 of the sheet's atoms about its way.", "cell": [[14.847, 8.572, 0.0], [-14.847, 8.572, 0.0], [0.0, 0.0, 17.0]], "empty": ["Mo 3.30 1.90 0.00", "Mo 0.00 1.90 0.00", "S 1.65 0.95 1.52", "S 1.65 0.95 -1.52", "S 0.00 3.81 1.52", "S 0.00 3.81 -1.52", "Mo -3.30 -3.81 0.00", "S -1.65 -4.76 1.52", "S -1.65 -4.76 -1.52", "Mo 0.00 -3.81 0.00", "Mo -1.65 -0.95 0.00", "S 0.00 -1.90 1.52", "S 0.00 -1.90 -1.52", "Mo 1.65 -0.95 0.00", "S 3.30 -1.91 1.52", "S 3.30 -1.91 -1.52", "Mo -4.95 -0.95 0.00", "S -3.30 -1.90 1.52", "S -3.30 -1.90 -1.52", "S -4.95 0.95 1.52", "S -4.95 0.95 -1.52", "Mo -3.30 1.91 0.00", "S -1.65 0.95 1.52", "S -1.65 0.95 -1.52"], "landing_from_above": ["Al -1.65 -0.95 3.24", "Mo 3.32 1.91 0.00", "Mo 0.03 1.91 0.01", "S 1.68 0.97 1.53", "S 1.66 0.96 -1.51", "S 0.01 3.82 1.52", "S 0.01 3.80 -1.52", "Mo -3.29 -3.83 0.01", "S -1.65 -4.80 1.53", "S -1.65 -4.77 -1.51", "Mo -0.01 -3.84 0.01", "Mo -1.65 -0.95 0.02", "S 0.02 -1.92 1.53", "S 0.00 -1.91 -1.49", "Mo 1.67 -0.93 0.01", "S 3.31 -1.90 1.51", "S 3.30 -1.89 -1.51", "Mo -4.97 -0.93 0.01", "S -3.32 -1.92 1.53", "S -3.30 -1.90 -1.49", "S -4.98 0.97 1.53", "S -4.96 0.96 -1.51", "Mo -3.33 1.91 0.01", "S -1.65 0.98 1.53", "S -1.65 0.95 -1.49"], "top_of_the_path": ["Al -1.10 -1.27 1.09", "Mo 3.32 1.89 0.04", "Mo 0.11 2.04 -0.03", "S 1.68 1.04 1.59", "S 1.70 0.88 -1.43", "S 0.03 3.90 1.51", "S 0.07 3.91 -1.55", "Mo -3.36 -3.97 -0.03", "S -1.71 -4.83 1.58", "S -1.57 -4.77 -1.43", "Mo 0.07 -3.92 0.22", "Mo -2.84 -0.26 -0.34", "S 0.50 -2.19 2.12", "S -0.20 -1.79 -0.98", "Mo 1.78 -0.96 0.22", "S 3.47 -1.95 1.62", "S 3.29 -1.92 -1.42", "Mo -5.22 -1.18 -0.13", "S -3.40 -1.99 1.41", "S -3.56 -2.12 -1.71", "S -4.79 0.86 1.30", "S -4.87 0.91 -1.61", "Mo -3.24 2.26 -0.13", "S -1.63 1.08 1.41", "S -1.60 1.29 -1.71"]}, "run_times": ["relaxation with r²SCAN+rVV10 in our DFT code (3 atoms): 6 s on 8 vCPUs (AMD EPYC).", "starting structures, relaxed by the learned potential PET-MAD-S 1.6 (81 atoms): 59 s on 4 vCPUs (AMD EPYC).", "r²SCAN+rVV10 relaxations in our DFT code, with searches for lower electronic states, 12 runs (81 to 82 atoms): 93 to 362 s each on 16 vCPUs (AMD EPYC, Intel Xeon).", "a search for resting places and paths, by the learned potential PET-MAD-S 1.6 (82 atoms): 913 s on 8 vCPUs (AMD EPYC).", "r²SCAN+rVV10 climbing elastic band in our DFT code, with a search for lower electronic states at its top, 5 runs (82 atoms): 684 to 2,468 s each on 16 vCPUs (AMD EPYC).", "single points in our DFT code, with searches for lower electronic states, by r²SCAN+rVV10, rev-vdW-DF2, RPBE, 4 runs (1 to 82 atoms): 148 to 3,669 s each on 16 vCPUs (AMD EPYC, Intel Xeon).", "HSE06+rVV10 single point in our DFT code, started from r²SCAN+rVV10's, with searches for lower electronic states, 2 runs (82 atoms): 3,087 to 3,962 s each on 16 vCPUs (Intel Xeon).", "single points in our DFT code, with searches for lower electronic states, by r²SCAN+rVV10 (81 atoms): 252 s on 16 vCPUs (AMD EPYC).", "HSE06+rVV10 single point in our DFT code, started from r²SCAN+rVV10's, with searches for lower electronic states, 2 runs (1 to 81 atoms): 21 to 32 s each on one H200.", "r²SCAN+rVV10 relaxation of the solid metal in our DFT code (1 atoms): 6 s on 8 vCPUs (AMD EPYC)."]}